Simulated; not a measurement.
{"formula": "TaMn2Pd9", "space_group": "P4/mmm", "property": "altermagnetism and spin splitting", "method": {"name": "r²SCAN", "program": "dft", "known_error": "Its classing of a given order agreed with a second analysis for all 137 antiferromagnets in our tests, so it is as sure as the calculated order and structure."}, "notes": ["In the calculated order, spins are opposed in all of the Mn–Mn pairs at 3.79 Å and in none at 3.92 Å. The real crystal's pattern can be another.", "The values leave out spin–orbit coupling.", "The remaining notes are on the crystal's structure and ground state.", "r²SCAN can give a metal moments that are too large, or that the real one lacks, and can choose the wrong order."], "caution": "The crystal's structure or ground state is in some doubt; see the notes after the results.", "values": {"is_altermagnet": false, "largest_spin_moment_within_a_sphere_μB": 4.21}, "structure": {"cell": {"a": 3.916, "c": 11.741}, "sites": [["Ta", "1a", 0, 0, 0], ["Mn", "2g", 0, 0, 0.3386], ["Pd", "1c", 0.5, 0.5, 0], ["Pd", "2e", 0, 0.5, 0.5], ["Pd", "2h", 0.5, 0.5, 0.331], ["Pd", "4i", 0, 0.5, 0.1629]], "relaxed_in": "r²SCAN", "starting_structure": "a calculated one from the Alexandria database"}, "ground_state": {"method": "r²SCAN", "program": "dft", "energy_above_hull_meV_per_atom": 16, "magnetic_order": "antiferromagnetic", "kind_of_order_is_decided_in_this_method": false}, "notes_on_the_results": {"notes": ["It isn't an altermagnet, since an inversion takes one spin's atoms to the other's, which makes the two spins' bands the same at every k-point. None of the orders that were searched is one.", "The remaining notes are on the crystal's structure and ground state.", "The magnetic order is undecided, since the lowest states are too close to rank with confidence."]}}